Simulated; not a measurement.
{"formula": "C12H12CdN12", "space_group": "P-1", "property": "Seebeck coefficient against doping and temperature", "of": {"carriers": "electrons"}, "method": {"name": "Boltzmann equation at a constant relaxation time, on HSE06's bands with spin–orbit coupling, as our own script fitted them to its levels and r²SCAN's", "program": "The DFT code and BoltzTraP2 26.3.1", "known_error": "In our only tests with gaps over 1 eV in r²SCAN, on three oxides and TiCoSb, whose gaps reach 2.2 eV, it fell short of all 14 measured coefficients, typically by a third. Our checks add no k-points between the lines that a note describes, so a value can occasionally be off by several times what they show, above all where many bands cross near an edge, as in a supercell."}, "notes": ["Each mass is that of one parabolic band with as many electrons and the same conductivity or Seebeck coefficient.", "The values without an axis are for grains of all orientations side by side. In so low a symmetry the axes are the conductivity's principal ones, which are found anew at each doping and temperature.", "While one sign of carrier conducts, the coefficient depends on how the relaxation time changes with energy, and not on its length. The second set of values has scattering in proportion to the density of states, which in doped crystals missed measurements by more, nearly always falling short, and sometimes had the wrong sign.", "The highest power factor is sought among the dopings of 10¹⁷ to 10²¹ per cm³ that give the coefficient the carriers' own sign, and leave the Fermi level within 0.5 eV of the gap.", "Doping only moves the Fermi level in the static crystal's bands, which is crude at 10²¹ per cm³. Phonon drag and polarons are left out, and whether the crystal can be so doped or so heated isn't calculated.", "The remaining notes are on the crystal's structure and ground state.", "The gap in r²SCAN+rVV10 is typically 20 to 30% too narrow, by our tests."], "structure": {"cell": {"a": 6.346, "b": 7.591, "c": 9.673, "alpha": 104.85, "beta": 96.82, "gamma": 112.52}, "sites": [["Cd", "1a", 0, 0, 0], ["C", "2i", 0.0894, 0.9549, 0.6599], ["C", "2i", 0.2603, 0.7325, 0.141], ["C", "2i", 0.2631, 0.8249, 0.7725], ["C", "2i", 0.3451, 0.4634, 0.1319], ["C", "2i", 0.4006, 0.5253, 0.5219], ["C", "2i", 0.4911, 0.7524, 0.5893], ["N", "2i", 0.1165, 0.9112, 0.7866], ["N", "2i", 0.1872, 0.836, 0.1018], ["N", "2i", 0.2082, 0.8986, 0.5689], ["N", "2i", 0.3521, 0.3076, 0.0841], ["N", "2i", 0.3186, 0.8164, 0.643], ["N", "2i", 0.3483, 0.6341, 0.2], ["H", "2i", 0.0172, 0.9699, 0.3645], ["H", "2i", 0.2549, 0.4684, 0.4252], ["H", "2i", 0.3357, 0.7742, 0.8527], ["H", "2i", 0.3327, 0.4517, 0.6012], ["H", "2i", 0.3612, 0.1899, 0.3159], ["H", "2i", 0.4522, 0.172, 0.4903]], "relaxed_in": "r²SCAN+rVV10", "starting_structure": "a measured one from the Crystallography Open Database"}, "values": {"net_doping_per_cm3": [1e+18, 1e+19, 1e+20, 1e+21], "seebeck_coefficient_microvolt_per_K": {"300 K": [-652, -454, -259, -79], "600 K": [-721, -523, -325, -133], "900 K": [-755, -557, -359, -162]}, "seebeck_coefficient_with_scattering_by_density_of_states_microvolt_per_K": {"300 K": [-600, -402, -211, -57], "600 K": [-685, -486, -290, -105], "900 K": [-730, -532, -334, -143]}, "seebeck_coefficient_by_axis_microvolt_per_K": {"best conducting": {"300 K": [-663, -465, -270, -88], "600 K": [-727, -528, -330, -133], "900 K": [-755, -557, -358, -158]}, "second": {"300 K": [-641, -443, -247, -59], "600 K": [-706, -508, -310, -120], "900 K": [-744, -545, -347, -153]}, "third": {"300 K": [-629, -431, -238, -86], "600 K": [-737, -539, -344, -170], "900 K": [-791, -592, -395, -204]}}, "conductivity_over_relaxation_time_1e18_per_ohm_m_s": {"300 K": [0.0079, 0.079, 0.77, 6.1], "600 K": [0.0059, 0.059, 0.57, 4.8], "900 K": [0.0045, 0.045, 0.45, 3.9]}, "conductivity_over_relaxation_time_by_axis_1e18_per_ohm_m_s": {"best conducting": {"300 K": [0.013, 0.13, 1.3, 11], "600 K": [0.01, 0.1, 1.0, 8.9], "900 K": [0.0081, 0.081, 0.8, 7.0]}, "second": {"300 K": [0.0085, 0.085, 0.82, 5.7], "600 K": [0.0056, 0.056, 0.55, 4.2], "900 K": [0.0041, 0.041, 0.4, 3.4]}, "third": {"300 K": [0.0022, 0.022, 0.21, 1.3], "600 K": [0.0016, 0.016, 0.15, 1.3], "900 K": [0.0014, 0.014, 0.14, 1.3]}}, "fermi_level_above_the_conduction_band_bottom_eV": {"300 K": [-0.13, -0.07, -0.01, 0.08], "600 K": [-0.33, -0.21, -0.09, 0.06], "900 K": [-0.54, -0.36, -0.18, 0.02]}, "conductivity_mass_in_electron_masses": {"300 K": [3.6, 3.6, 3.6, 4.6], "600 K": [4.8, 4.8, 4.9, 5.9], "900 K": [6.2, 6.2, 6.3, 7.2]}, "seebeck_mass_in_electron_masses": {"300 K": [3.4, 3.4, 3.4, 2.7], "600 K": [2.9, 2.9, 2.9, 2.6], "900 K": [2.5, 2.5, 2.5, 2.3]}, "highest_power_factor_over_relaxation_time_1e10_W_per_m_K2_s": {"300 K": 6.4, "600 K": 9.5, "900 K": 11}, "doping_at_that_power_factor_per_cm3": {"300 K": 3e+20, "600 K": 5e+20, "900 K": 7e+20}, "seebeck_coefficient_at_that_power_factor_microvolt_per_K": {"300 K": -169, "600 K": -186, "900 K": -191}, "gap_of_these_bands_eV": 5.71}, "ground_state": {"method": "r²SCAN+rVV10", "program": "dft", "energy_above_hull_meV_per_atom": 231, "magnetic_order": "none"}, "notes_on_the_results": {"notes": ["The bands are r²SCAN's, corrected by a fit to HSE06's own levels at 40 k-points. Near the edges the fit misses a point that is left out of it by about 3 meV, on average.", "The bands have a gap of 5.71 eV.", "Within 0.3 eV of their bottom, the conduction bands have minima at Γ (one valley) and at a point near k = (0.07, 0.23, −0.46) (2 valleys, 0.17 eV higher). Here k is in the reciprocal axes of the conventional cell. Valleys with a barrier of under 15 meV between them count as one. Where two bands cross, the interpolation can make the crossing look like a valley.", "The sums count the calculated bands' states within 1.2 eV of the band edges, with BoltzTraP2's limit on the Fermi function's argument (fd._FD_XMAX) set to 60. For the second set, our script finds the mean squared velocity at each energy in bins of 0.005 meV, on up to eight randomly shifted k-meshes.", "BoltzTraP2 interpolated the bands from 418 k-points that symmetry leaves distinct, and misses further points near the edges by about 1 meV. The crystal's lattice planes lie up to 9.1 Å apart, so each k-point near a band edge was put on a line of 16 across the zone, at right angles to those planes. As a check, the sums were repeated with lines of half as many, and with a Fourier series that is smoother from one line to the next, each time with other random shifts. That changes the given tables of Seebeck coefficients and conductivities by 2% or less, with a coefficient's size taken as at least 86 μV/K and at most 500.", "The remaining notes are on the crystal's structure and ground state.", "Its volume ends 6% smaller than in the measured structure from which it began. The calculation leaves out thermal and zero-point expansion."]}, "run_times": {"this_property": ["r²SCAN single point, 2 runs (37 atoms): 9 s (36 k-points) and 19 s (120 k-points) on 16 vCPUs (AMD EPYC).", "r²SCAN single point with band energies, 2 runs (37 atoms, 36 k-points): 12 s (bands at 52 k-points) and 20 s (bands at 103 k-points) on 16 vCPUs (AMD EPYC).", "r²SCAN+SOC single point with band energies, 4 runs (37 atoms, 36 k-points): from 23 s (bands at 10 k-points) to 79 s (bands at 62 k-points) on 16 vCPUs (AMD EPYC), summing to 3.2 min.", "Gaussian-process model of a hybrid's correction to the bands, 3 runs: 1 s each on 4 vCPUs (Intel Xeon), summing to 3 s.", "HSE06+SOC single point with band energies, 3 runs (37 atoms, 18 k-points, light settings): from 68 s (bands at 9 k-points) to 1.7 min (bands at 12 k-points) on 32 vCPUs (AMD EPYC), summing to 4.4 min.", "r²SCAN+SOC single point with band energies, 4 runs (37 atoms, 36 k-points, bands at 79 k-points): 71 s to 4.1 min each on 16 vCPUs (Intel Xeon), summing to 9.9 min.", "BoltzTraP2, band interpolation and Boltzmann transport, 3 runs (37 atoms, 13 bands): from 16 s (210 irreducible k-points) to 20 s (418 irreducible k-points) on 4 vCPUs (AMD EPYC), summing to 54 s.", "BoltzTraP2, band interpolation and search for valleys (37 atoms, 13 bands, 108 irreducible k-points): 2 s on 4 vCPUs (AMD EPYC).", "Together these used 6.2 vCPU-hours."]}}